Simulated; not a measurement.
{"formula": "InGa3N4", "space_group": "P-43m", "property": "elastic stiffness", "method": {"name": "r²SCAN, from the stresses under strains of about 1% with the atoms relaxed, at 0 K", "program": "dft", "known_error": "In our tests of r²SCAN on semiconductors and insulators without moments, the bulk modulus was typically 6% from the measured one (167 crystals), and the shear modulus 4%, mostly too high (57)."}, "notes": ["The constants are the independent ones, in Voigt's notation.", "The first three moduli are a polycrystal's, as Hill's means of Reuss's and Voigt's bounds, and they give the sound speeds and the Debye temperature. The hydrostatic bulk modulus is a single crystal's, in the limit of zero pressure. The minimum conductivity is Cahill's estimate of what vibrations alone would carry in the same solid fully disordered, at high temperature, and isn't the crystal's.", "An elastically stable crystal can still have unstable vibrations.", "The remaining notes are on the crystal's structure and ground state.", "The gap in r²SCAN is typically 20 to 30% too narrow, by our tests."], "structure": {"cell": {"a": 4.623}, "sites": [["In", "1a", 0, 0, 0], ["Ga", "3c", 0, 0.5, 0.5], ["N", "4e", 0.2645, 0.2645, 0.2645]], "relaxed_in": "r²SCAN", "starting_structure": "a calculated one from the Alexandria database"}, "values": {"bulk_modulus_GPa": 179, "shear_modulus_GPa": 91.9, "young_modulus_GPa": 235, "poisson_ratio": 0.28, "elastically_stable": true, "elastic_constants_GPa": {"C11": 251, "C12": 143, "C44": 131}, "density_g_per_cm3": 6.39, "hydrostatic_bulk_modulus_GPa": 179, "bulk_modulus_bounds_GPa": [179, 179], "shear_modulus_bounds_GPa": [83.5, 100], "universal_anisotropy_index": 1.0, "bulk_over_shear_modulus": 1.95, "young_moduli_along_x_y_z_GPa": [147, 147, 147], "linear_compressibilities_along_x_y_z_per_TPa": [1.86, 1.86, 1.86], "longitudinal_sound_speed_km_per_s": 6.87, "transverse_sound_speed_km_per_s": 3.79, "mean_sound_speed_km_per_s": 4.23, "debye_temperature_K": 544, "minimum_lattice_thermal_conductivity_W_per_m_K": 1.5}, "ground_state": {"method": "r²SCAN", "program": "dft", "energy_above_hull_meV_per_atom": 55, "magnetic_order": "none"}, "run_times": {"this_property": ["r²SCAN relaxation in a fixed cell for the elastic constants, 2 runs (8 atoms, 256 k-points): 19 s (4 steps) and 31 s (5 steps) on 4 vCPUs (Intel Xeon)."]}}